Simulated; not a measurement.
{"formula": "LaInGeS4", "space_group": "P2_1", "property": "infrared spectrum", "method": {"name": "r²SCAN+rVV10, from the harmonic vibrations at Γ and the Born charges, with the response to a field in r²SCAN", "program": "dft", "known_error": "In our tests of r²SCAN on 200 measured infrared and Raman lines of 41 crystals, half of the frequencies were within 1.6% and nine in ten within 7%, soft ones worst, but no intensity was compared with a measurement."}, "notes": ["By symmetry, the optical modes are 20A + 19B, seen in both Raman and infrared spectra.", "Only a few kinds of bond are examined in naming a mode's motion, so it may also stretch others.", "The lines are at their harmonic, transverse frequencies. Stability away from Γ wasn't calculated. Intensities are areas, averaged over directions and for a mole of the formula as it's written. A relative one has the largest as 100. Brackets give the direction of the field that is absorbed. Only the main shares of the kinetic energy are given.", "The remaining notes are on the crystal's structure and ground state.", "The gap in r²SCAN+rVV10 is typically 20 to 30% too narrow, by our tests."], "caution": "The crystal's structure or ground state is in some doubt; see the notes after the results.", "values": {"infrared_active_lines": 39, "strongest_line_cm-1": 224, "its_intensity_km_per_mol": 381, "total_intensity_km_per_mol": 2596, "highest_polar_longitudinal_frequency_cm-1": 417, "lines": [{"frequency_cm-1": 40, "symmetry": "A (∥ b)", "relative_intensity": 0, "raman_active": true, "kinetic_energy": "In 85%"}, {"frequency_cm-1": 42, "symmetry": "B (⊥ b)", "relative_intensity": 3, "raman_active": true, "kinetic_energy": "In 82%"}, {"frequency_cm-1": 48, "symmetry": "A (∥ b)", "relative_intensity": 3, "raman_active": true, "kinetic_energy": "In 75%"}, {"frequency_cm-1": 55, "symmetry": "B (⊥ b)", "relative_intensity": 2, "raman_active": true, "kinetic_energy": "In 81%"}, {"frequency_cm-1": 58, "symmetry": "A (∥ b)", "relative_intensity": 1, "raman_active": true, "kinetic_energy": "In 85%"}, {"frequency_cm-1": 71, "symmetry": "B (⊥ b)", "relative_intensity": 30, "raman_active": true, "kinetic_energy": "In 55%, S 20%, Ge 16%"}, {"frequency_cm-1": 73, "symmetry": "A (∥ b)", "relative_intensity": 4, "raman_active": true, "kinetic_energy": "La 50%, S 28%"}, {"frequency_cm-1": 78, "symmetry": "A (∥ b)", "relative_intensity": 0, "raman_active": true, "kinetic_energy": "La 54%, S 21%"}, {"frequency_cm-1": 85, "symmetry": "A (∥ b)", "relative_intensity": 20, "raman_active": true, "kinetic_energy": "S 51%, La 25%, Ge 19%"}, {"frequency_cm-1": 85, "symmetry": "B (⊥ b)", "relative_intensity": 9, "raman_active": true, "kinetic_energy": "La 45%, Ge 19%, In 19%"}, {"frequency_cm-1": 101, "symmetry": "B (⊥ b)", "relative_intensity": 5, "raman_active": true, "kinetic_energy": "La 40%, S 33%, Ge 19%"}, {"frequency_cm-1": 102, "symmetry": "A (∥ b)", "relative_intensity": 10, "raman_active": true, "kinetic_energy": "S 44%, Ge 38%", "motion": "shifts GeS₄ groups"}, {"frequency_cm-1": 119, "symmetry": "B (⊥ b)", "relative_intensity": 9, "raman_active": true, "kinetic_energy": "La 42%, Ge 35%, S 21%"}, {"frequency_cm-1": 120, "symmetry": "A (∥ b)", "relative_intensity": 4, "raman_active": true, "kinetic_energy": "S 79%, Ge 16%", "motion": "turns GeS₄ groups"}, {"frequency_cm-1": 132, "symmetry": "B (⊥ b)", "relative_intensity": 15, "raman_active": true, "kinetic_energy": "S 69%, La 21%"}, {"frequency_cm-1": 137, "symmetry": "B (⊥ b)", "relative_intensity": 46, "raman_active": true, "kinetic_energy": "S 46%, La 35%, Ge 19%"}, {"frequency_cm-1": 139, "symmetry": "A (∥ b)", "relative_intensity": 0, "raman_active": true, "kinetic_energy": "La 47%, S 37%"}, {"frequency_cm-1": 147, "symmetry": "A (∥ b)", "relative_intensity": 0, "raman_active": true, "kinetic_energy": "S 64%, Ge 24%"}, {"frequency_cm-1": 149, "symmetry": "B (⊥ b)", "relative_intensity": 5, "raman_active": true, "kinetic_energy": "S 96%", "motion": "turns GeS₄ groups"}, {"frequency_cm-1": 168, "symmetry": "A (∥ b)", "relative_intensity": 2, "raman_active": true, "kinetic_energy": "S 89%", "motion": "turns GeS₄ groups"}, {"frequency_cm-1": 174, "symmetry": "B (⊥ b)", "relative_intensity": 9, "raman_active": true, "kinetic_energy": "S 97%", "motion": "turns GeS₄ groups"}, {"frequency_cm-1": 184, "symmetry": "A (∥ b)", "relative_intensity": 3, "raman_active": true, "kinetic_energy": "S 92%", "motion": "bends GeS₄ groups"}, {"frequency_cm-1": 186, "symmetry": "A (∥ b)", "relative_intensity": 71, "raman_active": true, "kinetic_energy": "S 86%", "motion": "bends GeS₄ groups"}, {"frequency_cm-1": 195, "symmetry": "B (⊥ b)", "relative_intensity": 8, "raman_active": true, "kinetic_energy": "S 91%", "motion": "bends GeS₄ groups"}, {"frequency_cm-1": 199, "symmetry": "B (⊥ b)", "relative_intensity": 12, "raman_active": true, "kinetic_energy": "S 89%", "motion": "bends GeS₄ groups"}, {"frequency_cm-1": 224, "symmetry": "B (⊥ b)", "relative_intensity": 100, "raman_active": true, "kinetic_energy": "S 80%", "motion": "bends GeS₄ groups"}, {"frequency_cm-1": 224, "symmetry": "A (∥ b)", "relative_intensity": 5, "raman_active": true, "kinetic_energy": "S 95%", "motion": "bends GeS₄ groups"}, {"frequency_cm-1": 231, "symmetry": "A (∥ b)", "relative_intensity": 9, "raman_active": true, "kinetic_energy": "S 84%", "motion": "bends GeS₄ groups"}, {"frequency_cm-1": 233, "symmetry": "B (⊥ b)", "relative_intensity": 71, "raman_active": true, "kinetic_energy": "S 81%", "motion": "bends GeS₄ groups"}, {"frequency_cm-1": 247, "symmetry": "A (∥ b)", "relative_intensity": 3, "raman_active": true, "kinetic_energy": "S 91%", "motion": "bends GeS₄ groups"}, {"frequency_cm-1": 260, "symmetry": "B (⊥ b)", "relative_intensity": 22, "raman_active": true, "kinetic_energy": "S 94%", "motion": "bends GeS₄ groups"}, {"frequency_cm-1": 351, "symmetry": "A (∥ b)", "relative_intensity": 0, "raman_active": true, "kinetic_energy": "S 92%", "motion": "stretches Ge–S"}, {"frequency_cm-1": 355, "symmetry": "B (⊥ b)", "relative_intensity": 15, "raman_active": true, "kinetic_energy": "S 94%", "motion": "stretches Ge–S"}, {"frequency_cm-1": 375, "symmetry": "B (⊥ b)", "relative_intensity": 50, "raman_active": true, "kinetic_energy": "S 69%, Ge 31%", "motion": "stretches Ge–S antisymmetrically"}, {"frequency_cm-1": 376, "symmetry": "A (∥ b)", "relative_intensity": 16, "raman_active": true, "kinetic_energy": "S 70%, Ge 30%", "motion": "stretches Ge–S antisymmetrically"}, {"frequency_cm-1": 383, "symmetry": "A (∥ b)", "relative_intensity": 51, "raman_active": true, "kinetic_energy": "S 69%, Ge 31%", "motion": "stretches Ge–S antisymmetrically"}, {"frequency_cm-1": 386, "symmetry": "B (⊥ b)", "relative_intensity": 18, "raman_active": true, "kinetic_energy": "S 66%, Ge 33%", "motion": "stretches Ge–S antisymmetrically"}, {"frequency_cm-1": 400, "symmetry": "A (∥ b)", "relative_intensity": 0, "raman_active": true, "kinetic_energy": "S 64%, Ge 35%", "motion": "stretches Ge–S antisymmetrically"}, {"frequency_cm-1": 404, "symmetry": "B (⊥ b)", "relative_intensity": 48, "raman_active": true, "kinetic_energy": "S 67%, Ge 33%", "motion": "stretches Ge–S antisymmetrically"}]}, "structure": {"cell": {"a": 6.658, "b": 6.712, "c": 8.517, "beta": 107.42}, "sites": [["La", "2a", 0.2355, 0, 0.0554], ["In", "2a", 0.2801, 0.0933, 0.5676], ["Ge", "2a", 0.2111, 0.5316, 0.8064], ["S", "2a", 0.0244, 0.2744, 0.2364], ["S", "2a", 0.0147, 0.2599, 0.7778], ["S", "2a", 0.4046, 0.5675, 0.0688], ["S", "2a", 0.4103, 0.5181, 0.6423]], "relaxed_in": "r²SCAN+rVV10", "starting_structure": "a calculated one from the Open Quantum Materials Database"}, "ground_state": {"method": "r²SCAN+rVV10", "program": "dft", "energy_above_hull_meV_per_atom": 126, "magnetic_order": "none"}, "notes_on_the_results": {"notes": ["The Born charges, as means over directions and each element's atoms, are 3.98 for La, 2.18 for In, 2.61 for Ge and −2.19 for S. A line's dipole needn't follow from the mean Born charges, since their principal values run from 1.58 to 2.93 for In and from −2.96 to −1.43 for S.", "The remaining notes are on the crystal's structure and ground state.", "The crystal's relaxation moved far from the starting structure."]}, "run_times": {"this_property": ["r²SCAN+rVV10 finite-difference Γ-point phonons with their ground state (14 atoms, 48 k-points): 5.3 min on 16 vCPUs (Intel Xeon).", "r²SCAN DFPT permittivity and Born charges with their ground state (14 atoms, 48 k-points, further k-points of its own for the field's response): 34 s on 16 vCPUs (AMD EPYC).", "Together these used 94 vCPU-minutes."]}}